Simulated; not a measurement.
{"material": "amorphous Ta₅₈Bi₃₄Ti₈ oxide", "nominal_atomic_percent": {"Bi": 10.9, "O": 67.95, "Ta": 18.59, "Ti": 2.56}, "how_its_cells_were_made": "The learned potential PET-MAD-S 1.6 cooled 6 melts of about 102 atoms (starting temperature 4300 to 4500 K) at 95 to 99 K/ps, with its pressure corrected to DFT's, to 45% of their starting temperature, and then to 300 K in a few ps. VASP, in r²SCAN+rVV10 without spin, then relaxed each glass's atoms and volume at 0 K. Springs kept the hot anions from pairing. So fast a quench leaves more disorder than a real glass has, and the composition may really crystallise or unmix.", "cell": "Number 5 of 6. One cell's values scatter about the glass's.", "atoms_in_the_cell": {"Bi": 11, "O": 70, "Ta": 19, "Ti": 3}, "structure": {"method": "A learned potential's quench, last relaxed in r²SCAN+rVV10 by our DFT code.", "cubic_cell_side_angstrom": 11.51, "positions_angstrom": {"Bi": [[11.11, 8.6, 0.96], [3.3, 8.5, 2.0], [8.82, 3.98, 8.42], [6.79, 10.46, 5.31], [10.03, 0.45, 11.15], [8.12, 7.44, 6.97], [1.27, 2.62, 5.22], [0.29, 8.99, 5.56], [3.61, 1.07, 0.11], [9.93, 0.81, 6.57], [1.81, 4.28, 10.72]], "O": [[5.81, 6.03, 5.28], [11.09, 4.47, 10.07], [3.59, 9.38, 11.44], [8.32, 11.5, 0.69], [1.86, 0.24, 4.4], [6.98, 11.01, 3.25], [3.78, 5.15, 2.73], [0.4, 4.25, 6.61], [10.24, 5.0, 4.41], [5.79, 10.6, 0.86], [1.45, 8.82, 9.69], [8.72, 0.35, 9.27], [10.83, 10.77, 1.47], [10.87, 10.64, 4.44], [6.12, 4.06, 1.5], [10.46, 9.97, 10.38], [4.09, 5.0, 7.7], [3.24, 3.06, 1.0], [8.81, 2.42, 7.13], [2.62, 4.84, 5.5], [8.3, 5.39, 11.27], [1.78, 3.63, 8.58], [1.44, 6.56, 2.32], [0.98, 6.63, 7.05], [6.26, 1.82, 0.18], [5.61, 2.87, 6.73], [4.99, 9.35, 5.44], [8.01, 2.05, 2.69], [2.82, 2.25, 6.69], [0.11, 1.64, 2.74], [5.58, 10.91, 9.75], [4.59, 0.64, 5.25], [8.52, 7.11, 9.1], [1.1, 4.23, 3.17], [3.39, 7.38, 4.4], [2.22, 0.72, 1.78], [6.22, 7.66, 0.03], [0.61, 6.52, 4.55], [6.19, 0.25, 7.47], [7.9, 9.67, 7.42], [10.1, 2.08, 4.79], [2.38, 6.19, 9.08], [8.83, 2.95, 11.44], [4.42, 2.35, 8.84], [2.95, 2.5, 3.5], [6.89, 4.82, 7.53], [4.66, 8.23, 9.43], [10.14, 7.72, 6.02], [0.72, 0.22, 9.3], [9.87, 4.24, 2.18], [11.25, 9.95, 7.36], [10.42, 7.61, 2.82], [1.29, 9.54, 2.68], [9.37, 5.51, 6.97], [10.92, 6.03, 0.8], [5.35, 3.5, 4.23], [3.19, 0.25, 8.1], [0.36, 1.54, 7.13], [7.86, 4.0, 4.78], [9.1, 8.15, 0.48], [7.29, 8.37, 4.82], [0.37, 3.35, 0.68], [3.93, 10.39, 2.93], [2.11, 2.02, 10.36], [5.39, 7.95, 2.7], [7.05, 2.99, 9.4], [7.41, 9.29, 10.09], [2.9, 6.83, 0.11], [5.49, 4.6, 10.39], [4.99, 1.42, 2.36]], "Ta": [[5.42, 3.97, 8.59], [7.29, 10.77, 8.83], [10.12, 4.42, 0.14], [4.6, 1.26, 7.11], [7.95, 7.35, 10.86], [10.96, 5.81, 6.03], [4.65, 3.48, 2.52], [1.86, 1.57, 8.43], [5.47, 7.76, 4.49], [5.48, 9.39, 10.9], [2.44, 5.87, 3.86], [2.15, 5.13, 7.41], [11.13, 5.9, 2.8], [3.59, 0.52, 3.61], [9.1, 3.17, 3.66], [0.44, 11.19, 2.99], [6.93, 3.49, 11.3], [2.96, 7.72, 10.06], [6.86, 0.46, 1.71]], "Ti": [[6.28, 4.3, 5.6], [0.22, 10.01, 9.1], [1.44, 2.69, 2.08]]}}, "density": {"method": "The volume that VASP's r²SCAN+rVV10 gave after the learned potential's quench.", "known_error": "It was 4% from the measured density (root mean square) in 45 oxide glasses and dense films.", "g_per_cm3": 7.62}, "thermal_conductivity": {"method": "Calculated by the harmonic theory of Allen and Feldman, in r²SCAN+rVV10 without spin, by our plane-wave PAW DFT code. That relaxed the cell's atoms again at its volume, to 0.003 eV/Å, and found its force constants by perturbation theory, at 500 eV and Γ. They were interpolated to 4×4×4 wavevectors, with the long-ranged forces of the Born charges. A mode's diffusivity sums its couplings to the others by the heat flux, and we gave that sum's delta function a Gaussian's standard deviation of 0.99 meV, which is four spacings of the lower half of the modes. The modes have Bose–Einstein statistics, and the structure is frozen at every temperature. Anharmonicity, the long free paths of sound waves, any electrons' heat and a film's interfaces are left out.", "known_error": "It usually reads low, and it failed its check on films. For about 55 bulk oxide glasses at room temperature, it gave a median 0.8 of the measured value, and 0.65 to 1.1 for eight in ten. About a quarter of those were measured as diffusivities, which we multiplied by our own heat capacities. For 19 oxide and nitride films the median was 0.8 too, but that range was 0.5 to 1.6, and it predicted the changes between one laboratory's films no better than assuming none. In–Zn and In–Ga–Zn oxides read 0.45 to 0.75, and no oxide of Hf or Zr could be checked. Other temperatures are nearly unchecked, and the cold values can be much lower still, as Si₃N₄'s was at 100 K.", "at_300_k_w_per_m_k": 0.572, "along_x_y_and_z_at_300_k_w_per_m_k": [0.542, 0.554, 0.62], "by_temperature_w_per_m_k": {"100 K": 0.299, "150 K": 0.4, "200 K": 0.475, "250 K": 0.531, "300 K": 0.572, "400 K": 0.626, "500 K": 0.657, "600 K": 0.676}}, "dielectric_response": {"method": "Perturbation theory in r²SCAN+rVV10 by our DFT code, on a shifted 2×2×2 mesh, with the ions' part from the harmonic modes at Γ. One soft mode can dominate that part in a cell.", "known_error": "These weren't themselves checked against measurements. In 356 oxide cells both constants were a median 2% above those of a method in VASP, whose static constant erred by about 25% against measured oxides. That one was 1.6 to 1.8 times too high for five of nine films with much La or Zr, and only 0.4 to 0.6 of the four highest measured constants, those of Nb₂O₅, SrTa₂O₆, LaLuO₃ and a bismuth borate.", "electronic_dielectric_constant": 4.57, "static_dielectric_constant": 24.0, "mean_born_charges_e": {"Bi": 4.44, "O": -2.54, "Ta": 6.0, "Ti": 4.9}}, "run_times": ["r²SCAN+rVV10 relaxation, perturbation theory with a field and Allen–Feldman sums in our DFT code (103 atoms): 688 s on 16 vCPUs (AMD EPYC)."]}